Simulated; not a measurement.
{"material": "amorphous As₃₈Si₂₉Se₃₃", "nominal_atomic_percent": {"As": 38.0, "Se": 33.0, "Si": 29.0}, "how_its_cells_were_made": "A learned potential (a NEP) cooled 6 melts of about 100 atoms (starting temperature 1200 K) at 0.7 K/ps, under 0.3 GPa, and another, PET-MAD, annealed them. VASP, in r²SCAN+rVV10 without spin, then relaxed each glass's atoms and volume at 0 K. The melts were cooled under a load, which was chosen to bring six trial glasses near their measured densities. So fast a quench leaves more disorder than a real glass has, and the composition may really crystallise or unmix.", "cells": 6, "density": {"method": "The volume that VASP's r²SCAN+rVV10 gave after the learned potential's quench.", "known_error": "It was about 4% under the measured density in 32 chalcogenide glasses and films.", "g_per_cm3": 3.8}, "thermal_conductivity": {"method": "Calculated by the harmonic theory of Allen and Feldman, in r²SCAN+rVV10 without spin, by our plane-wave PAW DFT code. That relaxed each cell's atoms again at its volume, to 0.003 eV/Å, and found its force constants by perturbation theory, at 300 eV and Γ. They were interpolated to 4×4×4 wavevectors, with the long-ranged forces of the Born charges. Those forces are left out in cells 3 and 6, where the filled and empty levels at that k-point, which may be a defect's, lie within 0.5 eV, and the levels there are smeared by 0.05 eV. A mode's diffusivity sums its couplings to the others by the heat flux, and we gave that sum's delta function a Gaussian's standard deviation of 0.54 to 0.57 meV, which is four spacings of the lower half of the modes. The modes have Bose–Einstein statistics, and the structure is frozen at every temperature. Anharmonicity, the long free paths of sound waves, any electrons' heat and a film's interfaces are left out.", "known_error": "It usually reads low, and it failed its check on changes. For about 35 chalcogenide glasses and films at room temperature, it gave a median of about 0.75 of the measured value, and 0.6 to 1.15 for eight in ten. Most bulk selenides read about 0.7, as did Ge₂Sb₂Te₅, the best-measured film, while one laboratory's films and two Te-rich glasses mostly read high. It followed the changes among bulk Ge–Ga–Se glasses, but among like tellurides it did worse than assuming none. Other temperatures are unchecked, and many such glasses soften or crystallise below 600 K.", "numerical_tests": "In tests on about ten chalcogenide cells, another k-point moved the value at 300 K by up to 4%, and the recommended 500 eV by about 1% at most. Leaving out the Born charges' forces lowered it by 2 to 6%. VASP's force constants, with our own sum, gave 7% more in one cell. Twice the atoms moved GeSe₂'s by −1 ± 3%.", "at_300_k_w_per_m_k": 0.17, "its_standard_error_over_the_cells": 0.006, "by_cell_at_300_k_w_per_m_k": {"1": 0.185, "2": 0.167, "3": 0.149, "4": 0.184, "5": 0.16, "6": 0.171}, "thermal_diffusivity_at_300_k_mm2_per_s": 0.125, "by_temperature_w_per_m_k": {"100 K": 0.144, "150 K": 0.157, "200 K": 0.163, "250 K": 0.167, "300 K": 0.17, "400 K": 0.172, "500 K": 0.173, "600 K": 0.174}}, "minimum_thermal_conductivity": {"method": "Cahill and Pohl's formula, for comparison, with the speeds of sound from Voigt's averages of VASP's r²SCAN+rVV10 elastic constants. For those a learned potential proposed how the ions follow a strain.", "known_error": "It reads high. For about 35 chalcogenides, the value at 300 K was a median 1.3 times the measured one, and 1.1 to 2.1 for eight in ten. Such cells' Young's moduli average about 14% under the measured ones, so the speeds are probably a little low.", "longitudinal_and_transverse_speeds_km_per_s": [2.91, 1.64], "at_300_k_w_per_m_k": 0.37, "at_high_temperature_w_per_m_k": 0.38}, "thermodynamics": {"method": "Our harmonic sums over the same r²SCAN+rVV10 modes of our DFT code, at constant volume.", "known_error": "They weren't checked against measurements. They leave out anharmonicity, expansion, the glass transition and the configurational entropy.", "heat_capacity_j_per_g_k": {"100 K": 0.223, "150 K": 0.284, "200 K": 0.321, "250 K": 0.343, "300 K": 0.358, "400 K": 0.374, "500 K": 0.382, "600 K": 0.387}, "vibrational_entropy_at_300_k_j_per_k_and_mole_of_atoms": 33.3, "zero_point_energy_mev_per_atom": 38.3}, "vibrations": {"method": "Our sums over the same harmonic r²SCAN+rVV10 modes and Allen–Feldman diffusivities of our DFT code, with the cells pooled. A participation ratio is 1 where all atoms share a mode's energy equally.", "known_error": "They weren't checked against measurements. In four cells of various glasses, VASP's wavenumbers agreed within about 5 cm⁻¹ (root mean square). So small a cell describes the lowest band poorly, and overstates a localised mode's participation ratio.", "columns": ["per cent of the modes", "their mean diffusivity in mm²/s", "per cent of the conductivity at 300 K", "their mean participation ratio at Γ", "per cent of the infrared intensity at Γ, by the Born charges of cells 1, 2, 4 and 5"], "by_wavenumber_per_cm": {"0 to 50": [9.2, 0.396, 32.4, 0.36, 0.3], "50 to 100": [18.7, 0.215, 35.6, 0.4, 1.7], "100 to 150": [18.5, 0.122, 19.5, 0.38, 2.8], "150 to 200": [9.1, 0.049, 3.7, 0.21, 2.8], "200 to 250": [13.5, 0.02, 2.2, 0.11, 4.9], "250 to 300": [4.2, 0.006, 0.2, 0.06, 4.7], "300 to 350": [3.2, 0.012, 0.3, 0.05, 12.4], "350 to 400": [10.0, 0.047, 3.2, 0.11, 43.8], "400 to 450": [8.9, 0.044, 2.5, 0.11, 21.0], "450 to 500": [4.0, 0.015, 0.4, 0.06, 5.1], "500 to 550": [0.7, 0.001, 0.0, 0.03, 0.4]}}, "dielectric_response": {"method": "Perturbation theory in r²SCAN+rVV10 by our DFT code, on one shifted k-point, with the ions' part from the harmonic modes at Γ. One soft mode can dominate that part in a cell, so these are medians over cells 1, 2, 4 and 5.", "known_error": "These weren't checked against measurements, and defect levels in a quenched cell's gap can inflate them. In 99 chalcogenide cells the electronic constant was a median 6% above that of a method in VASP, and the static one 9%. In cells 1 and 4, the program warned that the k-points may be too few for this response.", "electronic_dielectric_constant": 7.7, "static_dielectric_constant": 9.53, "mean_born_charges_e": {"As": -0.16, "Se": -1.38, "Si": 1.78}}, "run_times": ["r²SCAN+rVV10 relaxation, perturbation theory with a field and Allen–Feldman sums in our DFT code, 4 runs (100 atoms): 735 to 844 s each on 16 vCPUs (AMD EPYC).", "r²SCAN+rVV10 relaxation, perturbation theory and Allen–Feldman sums in our DFT code, 2 runs (100 atoms): 706 to 830 s each on 16 vCPUs (AMD EPYC)."]}